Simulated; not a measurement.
{"formula": "YPt4CuAl2", "space_group": "R-3m", "property": "plasma frequency and Fermi velocity", "method": {"name": "r²SCAN", "program": "The DFT code and BoltzTraP2 26.3.1", "known_error": "In our tests on 28 metals, its plasma frequencies missed the measured ones by 13% in the median and were mostly too high, most of all in the magnets Fe and FeSn, at 1.7 and 2.6 times the measured."}, "notes": ["BoltzTraP2 interpolated the bands from 198 irreducible k-points. The sums over the Fermi surface are at 300 K, without spin–orbit coupling. The plasma frequency is Drude's, unscreened. All electrons are taken to have one mean free path λ, which isn't calculated. Correlations that make electrons heavier are left out."], "values": {"plasma_frequency_eV": 4.83, "rms_fermi_velocity_1e5_m_per_s": 5.85, "resistivity_times_mean_free_path_1e-16_ohm_m2": 14.3, "lowest_plasma_frequency_eV": 3.25, "highest_plasma_frequency_eV": 5.45, "resistivity_times_mean_free_path_along_best_axis_1e-16_ohm_m2": 11.2, "resistivity_times_mean_free_path_along_worst_axis_1e-16_ohm_m2": 32.1}, "structure": {"cell": {"a": 4.229, "c": 25.605}, "sites": [["Y", "3a", 0, 0, 0], ["Pt", "6c", 0, 0, 0.1322], ["Pt", "6c", 0, 0, 0.4021], ["Cu", "3b", 0, 0, 0.5], ["Al", "6c", 0, 0, 0.2377]], "relaxed_in": "r²SCAN", "starting_structure": "a calculated one from the Alexandria database"}, "ground_state": {"method": "r²SCAN", "program": "dft", "energy_above_hull_meV_per_atom": 92, "magnetic_order": "none"}, "notes_on_the_results": {"notes": ["The plasma frequency is 5.45 eV in the ab plane and 3.25 along c, with a root mean square of 4.83. On their own k-mesh, these sums have 0.43 states per eV and atom at the Fermi level.", "The resistivity times λ is 11.2 × 10⁻¹⁶ Ω m² in the ab plane and 32.1 along c, with a harmonic mean of 14.3."]}, "run_times": {"this_property": ["r²SCAN single point with band energies (8 atoms, 392 k-points, bands at 80 k-points): 21 s on 4 vCPUs (Intel Xeon).", "r²SCAN single point with band energies, 2 runs (8 atoms, 392 k-points): 8 s (bands at 198 k-points) and 16 s (bands at 320 k-points) on 16 vCPUs (AMD EPYC).", "BoltzTraP2, band interpolation and Boltzmann transport, 2 runs (8 atoms, 4 bands): 9 s (80 irreducible k-points) and 9 s (198 irreducible k-points) on 4 vCPUs (AMD EPYC).", "Together these used 9.0 vCPU-minutes."]}}